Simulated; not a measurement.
{"formula": "Mg5Ag4Ge", "space_group": "P4/mmm", "property": "plasma frequency and Fermi velocity", "method": {"name": "r²SCAN", "program": "The DFT code and BoltzTraP2 26.3.1", "known_error": "In our tests on 28 metals, its plasma frequencies missed the measured ones by 13% in the median and were mostly too high, most of all in the magnets Fe and FeSn, at 1.7 and 2.6 times the measured."}, "notes": ["BoltzTraP2 interpolated the bands from 759 irreducible k-points. The sums over the Fermi surface are at 300 K, without spin–orbit coupling. The plasma frequency is Drude's, unscreened. All electrons are taken to have one mean free path λ, which isn't calculated. Correlations that make electrons heavier are left out."], "structure": {"cell": {"a": 3.328, "c": 16.435}, "sites": [["Mg", "1a", 0, 0, 0], ["Mg", "2g", 0, 0, 0.1987], ["Mg", "2g", 0, 0, 0.3984], ["Ag", "2h", 0.5, 0.5, 0.0993], ["Ag", "2h", 0.5, 0.5, 0.2971], ["Ge", "1d", 0.5, 0.5, 0.5]], "relaxed_in": "r²SCAN", "starting_structure": "a calculated one from the Alexandria database"}, "values": {"plasma_frequency_eV": 7.04, "rms_fermi_velocity_1e5_m_per_s": 11.1, "resistivity_times_mean_free_path_1e-16_ohm_m2": 11.8, "lowest_plasma_frequency_eV": 5.97, "highest_plasma_frequency_eV": 7.52, "resistivity_times_mean_free_path_along_best_axis_1e-16_ohm_m2": 10.4, "resistivity_times_mean_free_path_along_worst_axis_1e-16_ohm_m2": 16.2}, "ground_state": {"method": "r²SCAN", "program": "dft", "energy_above_hull_meV_per_atom": 63, "magnetic_order": "none"}, "notes_on_the_results": {"notes": ["The plasma frequency is 7.52 eV in the ab plane and 5.97 along c, with a root mean square of 7.04. On their own k-mesh, these sums have 0.28 states per eV and atom at the Fermi level.", "The resistivity times λ is 10.4 × 10⁻¹⁶ Ω m² in the ab plane and 16.2 along c, with a harmonic mean of 11.8."]}, "run_times": {"this_property": ["r²SCAN single point with band energies (10 atoms, 288 k-points, bands at 56 k-points): 18 s on 4 vCPUs (AMD EPYC).", "r²SCAN single point with band energies, 6 runs (10 atoms, 288 k-points): from 11 s (bands at 128 k-points) to 22 s (bands at 759 k-points) on 16 vCPUs (AMD EPYC), summing to 1.7 min.", "BoltzTraP2, band interpolation and Boltzmann transport, 4 runs (10 atoms, 6 bands): from 12 s (128 irreducible k-points) to 21 s (759 irreducible k-points) on 4 vCPUs (AMD EPYC), summing to 61 s.", "Together these used 33 vCPU-minutes."]}}